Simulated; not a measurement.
{"formula": "CdBeS2", "space_group": "I-42d", "property": "refractive index and optical absorption", "method": {"name": "r²SCAN by independent particles, moved to HSE06's gap, without excitons, local fields, phonons or spin–orbit coupling", "program": "dft", "known_error": "In our tests on 54 crystals with direct gaps over 1.2 eV, it missed the refractive index measured below the gap by 3% on average, while Abbe numbers were about a quarter too high, and absorption near the edge was often only half the measured."}, "notes": ["The onsets share the error of HSE06's gap. In our tests on 150 semiconductors to which it gave 1 to 4 eV, HSE06 missed the measured gap by 0.3 eV on average, and was up to about 1 eV too narrow in ionic ones.", "The remaining notes are on the crystal's structure and ground state.", "The gap in r²SCAN is typically 20 to 30% too narrow, by our tests."], "structure": {"cell": {"a": 5.47, "c": 10.183}, "sites": [["Cd", "4a", 0, 0, 0], ["Be", "4b", 0, 0, 0.5], ["S", "8d", 0.3137, 0.25, 0.125]], "relaxed_in": "r²SCAN", "starting_structure": "a calculated one from the Alexandria database"}, "values": {"refractive_index_at_long_wavelengths": 2.3, "electronic_permittivity": 5.28, "refractive_index_at_589_nm": 2.39, "refractive_index_at_589_nm_by_polarisation": {"across c": 2.42, "along c": 2.33}, "birefringence_at_long_wavelengths": 0.076, "birefringence_at_589_nm": 0.087, "abbe_number": 20, "onset_of_direct_absorption_at_1_per_μm_eV": 3.63, "onset_above_band_gap_eV": 0.11, "onset_of_direct_absorption_at_10_per_μm_eV": 4.44, "direct_absorption_at_589_nm_per_μm": 0, "efficiency_of_an_ideal_solar_cell_0.5_μm_thick_by_direct_absorption_percent": 0.9}, "ground_state": {"method": "r²SCAN", "program": "dft", "energy_above_hull_meV_per_atom": 36, "magnetic_order": "none"}, "notes_on_the_results": {"notes": ["Every transition is moved up by 0.56 eV, which makes the least direct gap 3.53 eV, as in HSE06. That is also its band gap.", "The transition across r²SCAN's least direct gap, at Γ, is allowed: its Kane energy 2|p|²/m is 2.64 eV, as a mean over polarisations (0.00 across c and 7.9 along c). Another strong transition lies only 0.12 eV higher, and isn't counted.", "Some polarisation reaches 1 per μm at 3.55 eV, and at 3.66 eV all of them do, a spread of 0.11 eV. By axis, it is first reached at 3.66 eV across c and 3.55 eV along c.", "Up to 11 eV, the mean ε₂, smoothed, has peaks of 7.8 at 5.3 eV and 11 at 7.5 eV."]}, "run_times": {"this_property": ["HSE06 single point (8 atoms, 75 k-points): 9 s on 16 vCPUs (AMD EPYC).", "r²SCAN single point with independent-particle optics, 2 runs (8 atoms, 5×5×5 k-mesh): 8 s (1 k-point for the optics, 15 empty bands) and 44 s (31 empty bands) on 4 vCPUs (AMD EPYC).", "Together these used 5.9 vCPU-minutes."]}}